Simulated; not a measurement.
{"conductor": "Rh (fcc)", "boundary": "Σ49 (853)[-111] symmetric tilt boundary", "disorientation_deg": 43.6, "series": ["The resistance of grain boundaries in Rh (fcc): symmetric tilt about [-111]", "The resistance of the Σ49 (853)[-111] symmetric tilt boundary in cubic conductors"], "method": "Landauer transmission at zero bias between two semi-infinite perfect crystals, from plane-wave PAW DFT in our DFT code, in r²SCAN, PBEsol and LAK (the meta-GGA of Lebeda, Aschebrock and Kümmel), all on one structure. The junction's potential comes from a slab of 250 atoms, with about 15 Å or more of each crystal, k-points that span 38 Å or more, a Gaussian smearing of 0.1 eV and no search for lower electronic states. Each crystal's potential comes from a bulk run of its own. The plane waves fade out smoothly around 450 eV in r²SCAN, 360 eV in PBEsol and 570 eV in LAK. The conductance per area, G, is averaged over the electrons' energies at 300 K, with the atoms at rest, and is summed over 189 inequivalent k-points in r²SCAN, which the program refined. With G₁ and G₂ the perfect crystals' ballistic conductances, the specific resistance is 1/G − (1/G₁ + 1/G₂)/2, a formula that takes the arriving electrons' directions to be randomised. 1 fΩ m² is 10⁻¹⁵ Ω m². In r²SCAN, PBEsol and LAK we left out the program's second self-consistent run, at 300 K and on refined k-points.", "structure_found_by": "The clean boundary is flat, ordered and at 0 K. 938 trials on interatomic potentials, ranked by the learned potential PET-MAD, proposed its forms. r²SCAN relaxed the best in a periodic bicrystal, whose boundaries are about 12 Å apart, and this is the lowest that ended soundly, or the simplest that ties with it. It was then set between two perfect crystals at r²SCAN's lattice, which were held at the offset of that bicrystal's grains, and r²SCAN relaxed the 18 Å between them again, in a slab with about 7 Å or more of each.", "tests": "On 15 ordered grain boundaries in 11 conductors, 25 Å of each crystal in the slab changed the resistance by at most 0.5%. Relaxing a region about 10 Å thicker around each of those boundaries changed its resistance by at most 2%. As a second code, SIESTA with TBtrans repeated 200 of our smaller ordered boundaries in PBEsol, on the same structures and by the same formula. Of those, 95 had a guest, and 183 were drawn at random. It gave no result on 2 more. Our DFT code's whole resistance differed from SIESTA's by a median 1.3%, and by at most 20%.", "lab_check": "This method missed its lab check. As a share of what measured polycrystals show for each boundary crossed, which is itself uncertain by up to twofold, the median resistance of clean coincidence boundaries was about 90% in Al, 20% in Cu and 20% in Ni. Against less certain measurements it was about 50% in Au and 80% in Mo. Aluminium's coherent twin resisted 9 times as much as in its one measurement, in each of two programs. Earlier studies by this method missed too, as real boundaries in bulk metals resisted more than the calculated ones.", "results": {"r²SCAN": {"specific_resistance_fOhm_m2": 0.469, "conductance_per_fOhm_m2": 1.108, "perfect_crystal's_ballistic_conductance_per_fOhm_m2": 2.31, "percent_of_channels_reflected": 52.0, "program's_estimate_of_the_k_sum's_error_in_the_conductance_percent": 1.0}, "PBEsol": {"specific_resistance_fOhm_m2": 0.476, "conductance_per_fOhm_m2": 1.097, "perfect_crystal's_ballistic_conductance_per_fOhm_m2": 2.29, "percent_of_channels_reflected": 52.2, "program's_estimate_of_the_k_sum's_error_in_the_conductance_percent": 1.0}, "LAK": {"specific_resistance_fOhm_m2": 0.457, "conductance_per_fOhm_m2": 1.128, "perfect_crystal's_ballistic_conductance_per_fOhm_m2": 2.33, "percent_of_channels_reflected": 51.6, "program's_estimate_of_the_k_sum's_error_in_the_conductance_percent": 0.9}}, "range_across_methods_as_percent_of_their_mean": 4.0, "resistivity_that_one_such_boundary_across_a_line_every_10_nm_would_add_uOhm_cm": {"r²SCAN": 4.69, "PBEsol": 4.76, "LAK": 4.57}, "copper_calculated_likewise": {"boundary": "Σ49 (853)[-111] symmetric tilt boundary", "specific_resistance_fOhm_m2": {"r²SCAN": 0.164, "PBEsol": 0.163, "LAK": 0.17}, "this_boundary's_over_that": {"r²SCAN": 2.9, "PBEsol": 2.9, "LAK": 2.7}}, "the_boundary": {"about": "In r²SCAN, for the clean boundary in the periodic bicrystal. A bond joins atoms within 3.24 Å. An atom is disturbed if its neighbours lie, as a root mean square, over a tenth of the shortest bond from their places in either grain.", "lattice_constants_A": [3.801, 3.801, 3.801], "energy_J_m2": 1.425, "excess_volume_A3_per_A2": 0.27, "repeat's_area_A2": 71.5, "the_boundary's_plane_is": "a glide plane", "disturbed_atoms_per_nm2": 36.4, "net_bonds_missing_per_nm2": 25.2, "shortest_distances_A": {"bicrystal": {"Rh–Rh": 2.47}, "bulk": {"Rh–Rh": 2.69}}}, "its_electrons": {"method": "r²SCAN", "percent_reflected_at_0.15_eV_below_the_Fermi_level_at_it_and_0.15_eV_above": [52, 52, 52], "least_and_most_Bader_charge_e": {"between_the_crystals": {"Rh": [-0.03, 0.03]}, "in_the_lower_crystal": {"Rh": 0.0}}}, "structure": {"repeat_in_the_plane_A": [[6.5829, 0.0, 0.0], [2.1943, 10.8612, 0.0]], "lower_crystal": {"fills_the_heights_below_A": 3.013, "vectors_A": [[-6.5829, 0.0, 0.0], [-2.1943, -10.8612, 0.0], [-2.1943, 4.1006, 0.192]], "atoms_A": [["Rh", 8.229, 8.811, 5.988]]}, "atoms_between_A": [["Rh", 6.033, 1.614, 3.106], ["Rh", 3.838, 5.713, 3.294], ["Rh", 8.23, 9.816, 3.481], ["Rh", 3.834, 3.048, 3.702], ["Rh", 1.64, 7.154, 3.882], ["Rh", 3.837, 0.391, 4.072], ["Rh", 1.641, 4.496, 4.257], ["Rh", 6.036, 8.604, 4.444], ["Rh", 1.641, 1.828, 4.654], ["Rh", 6.027, 5.938, 4.836], ["Rh", 3.84, 10.03, 5.034], ["Rh", 6.025, 3.271, 5.22], ["Rh", 3.838, 7.381, 5.406], ["Rh", 6.028, 0.612, 5.599], ["Rh", 3.828, 4.727, 5.796], ["Rh", 8.234, 8.837, 5.994], ["Rh", 3.837, 2.053, 6.193], ["Rh", 1.639, 6.166, 6.361], ["Rh", 6.036, 10.259, 6.578], ["Rh", 1.634, 3.493, 6.741], ["Rh", 6.034, 7.62, 6.926], ["Rh", 1.642, 0.826, 7.143], ["Rh", 6.026, 4.94, 7.305], ["Rh", 3.853, 9.04, 7.547], ["Rh", 6.029, 2.259, 7.712], ["Rh", 3.832, 6.396, 7.897], ["Rh", 8.235, 10.474, 8.131], ["Rh", 3.829, 3.699, 8.279], ["Rh", 1.663, 7.842, 8.465], ["Rh", 3.851, 1.038, 8.713], ["Rh", 1.649, 5.153, 8.841], ["Rh", 6.06, 9.273, 9.099], ["Rh", 1.647, 2.486, 9.228], ["Rh", 6.028, 6.638, 9.375], ["Rh", 3.834, 10.681, 9.655], ["Rh", 6.021, 3.914, 9.77], ["Rh", 3.87, 8.061, 10.109], ["Rh", 6.051, 1.267, 10.244], ["Rh", 3.885, 5.379, 10.328], ["Rh", 8.287, 9.551, 10.747], ["Rh", 3.835, 2.764, 10.789], ["Rh", 1.612, 6.871, 10.85], ["Rh", 5.906, 10.748, 11.272], ["Rh", 1.505, 3.967, 11.366], ["Rh", 6.084, 8.225, 11.613], ["Rh", 1.707, 1.478, 11.643], ["Rh", 6.119, 5.615, 11.679], ["Rh", 2.828, 5.615, 12.656], ["Rh", 4.999, 1.478, 12.693], ["Rh", 2.793, 8.225, 12.723], ["Rh", 4.796, 3.967, 12.97], ["Rh", 2.615, 10.748, 13.063], ["Rh", 4.904, 6.871, 13.486], ["Rh", 7.127, 2.764, 13.547], ["Rh", 4.996, 9.551, 13.588], ["Rh", 7.176, 5.379, 14.007], ["Rh", 2.759, 1.267, 14.092], ["Rh", 7.162, 8.061, 14.227], ["Rh", 2.729, 3.914, 14.566], ["Rh", 7.125, 10.681, 14.68], ["Rh", 2.736, 6.638, 14.961], ["Rh", 4.938, 2.486, 15.108], ["Rh", 2.768, 9.273, 15.236], ["Rh", 4.941, 5.153, 15.494], ["Rh", 0.559, 1.038, 15.623], ["Rh", 4.955, 7.842, 15.871], ["Rh", 7.12, 3.699, 16.057], ["Rh", 4.944, 10.474, 16.205], ["Rh", 7.124, 6.396, 16.438], ["Rh", 2.738, 2.259, 16.624], ["Rh", 7.144, 9.04, 16.789], ["Rh", 2.734, 4.94, 17.03], ["Rh", 4.933, 0.826, 17.193], ["Rh", 2.742, 7.62, 17.41], ["Rh", 4.925, 3.493, 17.594], ["Rh", 2.745, 10.259, 17.758], ["Rh", 4.93, 6.166, 17.975], ["Rh", 0.545, 2.053, 18.143], ["Rh", 4.942, 8.837, 18.342], ["Rh", 7.119, 4.727, 18.539], ["Rh", 2.737, 0.612, 18.737], ["Rh", 7.13, 7.381, 18.93], ["Rh", 2.734, 3.271, 19.116], ["Rh", 7.131, 10.03, 19.302], ["Rh", 2.735, 5.938, 19.499], ["Rh", 4.932, 1.828, 19.682], ["Rh", 2.745, 8.604, 19.892], ["Rh", 4.932, 4.496, 20.079], ["Rh", 0.546, 0.391, 20.264], ["Rh", 4.931, 7.154, 20.453], ["Rh", 7.125, 3.048, 20.634], ["Rh", 4.938, 9.816, 20.855], ["Rh", 7.129, 5.713, 21.042], ["Rh", 2.742, 1.614, 21.229]], "upper_crystal": {"fills_the_heights_above_A": 21.323, "vectors_A": [[6.5829, 0.0, 0.0], [2.1943, 10.8612, 0.0], [2.1943, -4.1006, 0.192]], "atoms_A": [["Rh", 0.549, 2.05, 18.156]]}}, "run_times": ["r²SCAN relaxation between two leads, in our DFT code (166 atoms): 404 s on 32 vCPUs (Intel Xeon).", "r²SCAN transmission in our DFT code (250 atoms): 5,530 s on 32 vCPUs (Intel Xeon).", "PBEsol transmission in our DFT code (250 atoms): 7,430 s on 32 vCPUs (Intel Xeon).", "LAK transmission in our DFT code (250 atoms): 25,960 s on 32 vCPUs (Intel Xeon)."]}